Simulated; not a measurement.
{"formula": "PbHgTi2O6", "space_group": "C2/c", "property": "electric field gradients and quadrupole couplings", "method": {"name": "r²SCAN", "program": "dft", "known_error": "These runs use's own PAW data, which differ from the ground state's."}, "notes": ["The gradients are for atoms at rest. Vzz is the tensor's principal value of largest size. A coupling is the size of eQVzz/h, for the isotope's tabulated quadrupole moment Q (Stone, IAEA, INDC(NDS)-0833, 2021). A site's number counts its element's sites in the structure's order.", "Spin–orbit coupling is left out, which can move the gradients at and beside Pb and Hg. In our tests it moved some heavy elements' by next to nothing, and Bi's in Bi₂Se₃ by over half.", "We haven't compared a gradient at Pb and Hg with measurement, so the known error doesn't cover it.", "The remaining notes are on the crystal's structure and ground state.", "The gap in r²SCAN is typically 20 to 30% too narrow, by our tests."], "caution": "Some of these results are doubtful; see the notes after them.", "values": {"sites": {"Pb": {"Vzz_1e21_V_per_m2": 16.7, "asymmetry": 0.74}, "Hg": {"Vzz_1e21_V_per_m2": -56.4, "asymmetry": 0.14, "Vzz_axis": "towards a neighbouring O", "isotope": "201Hg", "quadrupole_coupling_size_MHz": 528, "highest_NQR_line_MHz": 265}, "Ti": {"Vzz_1e21_V_per_m2": -2.11, "asymmetry": 0.44, "isotope": "49Ti", "quadrupole_coupling_size_MHz": 12.6, "highest_NQR_line_MHz": 2.64}, "O1": {"Vzz_1e21_V_per_m2": -2.11, "asymmetry": 0.98, "isotope": "17O", "quadrupole_coupling_size_MHz": 1.31, "highest_NQR_line_MHz": 0.347}, "O2": {"Vzz_1e21_V_per_m2": 10.3, "asymmetry": 0.39, "isotope": "17O", "quadrupole_coupling_size_MHz": 6.37, "highest_NQR_line_MHz": 1.86}, "O3": {"Vzz_1e21_V_per_m2": 1.62, "asymmetry": 0.74, "isotope": "17O", "quadrupole_coupling_size_MHz": 1.0, "highest_NQR_line_MHz": 0.277}}}, "structure": {"cell": {"a": 9.437, "b": 11.268, "c": 6.429, "beta": 114.54}, "sites": [["Pb", "4e", 0, 0.0925, 0.25], ["Hg", "4e", 0, 0.7434, 0.25], ["Ti", "8f", 0.1489, 0.4289, 0.1867], ["O", "8f", 0.1115, 0.4585, 0.4524], ["O", "8f", 0.1171, 0.2743, 0.0927], ["O", "8f", 0.1432, 0.0639, 0.6794]], "relaxed_in": "r²SCAN", "starting_structure": "a calculated one from the Alexandria database"}, "ground_state": {"method": "r²SCAN", "program": "dft", "energy_above_hull_meV_per_atom": 65, "magnetic_order": "none"}, "notes_on_the_results": {"notes": ["Where the asymmetry is near 1, Vzz's sign and axis say little."]}, "run_times": {"this_property": ["r²SCAN single point with electric field gradients (20 atoms, 120 k-points): 58 s on 4 vCPUs (Intel Xeon)."]}}